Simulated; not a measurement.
{"formula": "CsAlSnF6", "space_group": "Cm", "property": "effective masses", "method": {"name": "r²SCAN without spin–orbit coupling or phonons, as the bare bands' conductivity masses, averaged over each edge's carriers at 300 K", "program": "The DFT code and BoltzTraP2 26.3.1", "known_error": "In our tests against HSE06 with spin–orbit coupling, r²SCAN's mean masses were 8% off for the electrons of 12 semiconductors and 13% off for the holes of nine, which were mostly too light."}, "notes": ["A carrier's mass is the harmonic mean over directions.", "The distance to the next band is the least at one k-point, among the states within 0.1 eV of the edge.", "Spin–orbit coupling on its heavy atoms can change the masses markedly.", "Values are capped at 50 mₑ. A heavier mass is only rough, and the interpolation's noise can make it far too light.", "Coordinates of k are in the reciprocal axes of the conventional cell.", "The remaining notes are on the crystal's structure and ground state.", "The gap of a halide in r²SCAN is typically 25 to 35% too narrow, by our tests."], "caution": "The crystal's structure or ground state is in some doubt; see the notes after the results.", "values": {"electron_mass_mₑ": 0.98, "electron_masses_by_direction_mₑ": {"along c": 0.77, "along b": 1.1, "along a": 1.2}, "electron_density_of_states_mass_mₑ": 0.97, "effective_density_of_conduction_states_at_300_K_per_cm3": 2.4e+19, "conduction_bottom_at": "zone-boundary point k = (0, 0, 0.5)", "distance_to_the_next_conduction_band_eV": 1.73, "hole_mass_mₑ": 2.4, "hole_masses_by_direction_mₑ": {"along a": 1.6, "along b": 1.7, "along c": "over 50"}, "hole_density_of_states_mass_mₑ": 6.7, "effective_density_of_valence_states_at_300_K_per_cm3": 4.4e+20, "valence_top_at": "near k = (0.96, 0.32, −0.48)", "distance_to_the_next_valence_band_eV": 1.85}, "structure": {"cell": {"a": 9.471, "b": 5.707, "c": 5.865, "beta": 90.2}, "sites": [["Cs", "2a", 0, 0, 0], ["Al", "2a", 0.3453, 0, 0.4211], ["Sn", "2a", 0.6579, 0, 0.5085], ["F", "2a", 0.2142, 0, 0.6292], ["F", "2a", 0.5026, 0, 0.223], ["F", "4b", 0.2567, 0.229, 0.2598], ["F", "4b", 0.4526, 0.219, 0.5662]], "relaxed_in": "r²SCAN", "starting_structure": "a calculated one from the Alexandria database"}, "ground_state": {"method": "r²SCAN", "program": "dft", "energy_above_hull_meV_per_atom": 28, "magnetic_order": "none"}, "notes_on_the_results": {"notes": ["Holes, whose edge lies at a point near k = (0.96, 0.32, −0.48): 1.58 mₑ along a, 1.67 along b and 130 along c, with a harmonic mean of 2.42. Their density-of-states mass, with all bands and valleys, is 6.71 mₑ. At the edge's own wavevector, the next band lies 2.03 eV lower. Among the states within 0.1 eV of the edge, that vertical distance falls to about 1.85 eV.", "The remaining notes are on the crystal's structure and ground state.", "The crystal's relaxation began in space group P1 with 9 atoms in the primitive cell, and ended within 0.03 Å of the higher symmetry of space group Cm.", "Another structure of this formula, one built by analogy with a form of CsCuAlF₆, in space group Cc, lies 28 meV per atom below the crystal."]}, "run_times": {"this_property": ["r²SCAN single point with band energies, 5 runs (9 atoms, 60 k-points): from 10 s (bands at 292 k-points) to 22 s (bands at 196 k-points) on 16 vCPUs (Intel Xeon), summing to 70 s.", "r²SCAN single point with band energies (9 atoms, 60 k-points, bands at 1 k-point): 16 s on 4 vCPUs (Intel Xeon).", "BoltzTraP2, band interpolation and Boltzmann transport (9 atoms, 2 bands, 715 irreducible k-points): 13 s on 4 vCPUs (AMD EPYC).", "Together these used 21 vCPU-minutes."]}}